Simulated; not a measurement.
{"defect": "a vacancy of O", "passivant": "H", "place": "1.1 Å into the amorphous Al₂O₃ from interface 2, the N face, (000-1), of Al₀.₂₅Ga₀.₇₅N under Al₂O₃", "stack": "Al₂O₃ on Al₀.₂₅Ga₀.₇₅N(0001)", "series": ["the passivants of one O vacancy (at O187, a vacancy of O) in a stack of Al₂O₃ on Al₀.₂₅Ga₀.₇₅N(0001), by the passivant", "H, at the vacancy that O187 leaves in a stack of Al₂O₃ on Al₀.₂₅Ga₀.₇₅N(0001), and in stacks of the same bonding, by the channel's share of Al"], "model": "The clean cell has 285 atoms and is 11.5 × 11.5 Å in the plane. It repeats 13 Å of Al₀.₂₅Ga₀.₇₅N and 11 Å of amorphous Al₂O₃, with no vacuum. The cell is a periodic stack of 13 Å of Al₀.₂₅Ga₀.₇₅N(0001), at GaN's r²SCAN lattice in the plane, and 11 Å of amorphous Al₂O₃, of about 3.2 g/cm³. The alloy's Al atoms lie at random, while its band edges are those of an ordered crystal. The channel's two faces have 12 N–Al, 10 Ga–O, 4 Al–O, 3 N–H and 1 Ga–H bonds. The film has just enough oxygen to close every shell. The learned potentials NEP89 and PET-MAD melted the film and cooled it over about 110 ps, with restraints that kept the faces' chosen bonds, the layers and a small dipole, and hindered its crystallising. It was chosen from several such quenches for a clean gap and a weak field in the channel, in r²SCAN, as Al₂O₃ on GaN(0001), whose elements were then changed. r²SCAN made and undid 24 defects in it, to let it settle, and relaxed its atoms and its period. A real interface has many local structures, and this is only one model. The disorder of so small a cell leaves a built-in field of about 0.6 V/nm in the film, in HSE06, which shifts its levels with depth. The Al₂O₃ has partly ordered, following the crystal, with its O in five planes, so it is no true glass, though its band edges are taken as the glass's.", "method": "Plane-wave PAW DFT in our DFT code, with waves that fade out about a cutoff of 510 eV and end at 561, the one k-point (¼, ¼, ¼) and 0.01 eV of Gaussian smearing. The meta-GGA r²SCAN and the screened hybrid HSE06 each relaxed all the atoms, at a fixed lattice. The learned potential PET-MAD, which knows no charge, relaxed 106 starts of the bare defect and 46 with the passivant, and proposed their forms. Rough neutral single points, and then the relaxed states' orbitals, suggested which charges could be stable with the Fermi level between about -0.9 and 4.5 eV on HSE06's scale below. No charge past ±4 was tried, nor past ±2 in a cell that differs from the clean one only by an O atom or an added H. r²SCAN relaxed the likeliest forms, and any that were built by rule, with the charge +2, +1, 0, −1 or −2 when bare and +3, +2, +1, 0 or −1 with the passivant. In each charge that the bare defect or the passivated one held, it also relaxed any new form among the lowest two that another learned potential found from those forms and 32 or more distortions. For the bare and the passivated defect that search had two rounds, whose starts and forms are counted together, repeats included. The second had more and other distortions, and handed up to twice as many forms to r²SCAN. At the last, a form in which the passivant had left the vacancy also counted if its charge lay at either of them. Where the passivant lay over 1.2 Å above or below the vacancy, and the fitted dipole put the charge towards that, the model of the images was centred where that dipole was least, of five points from one to the other. At the last, one or more charges were also relaxed from the next charge's atoms. HSE06 relaxed the lowest of them, and further starts. Each charge's lowest state was then solved again with a free spin and a search for lower electronic states. A charge counts only if it stays at the defect, and its periodic images are removed by this study's own solution of Komsa and Pasquarello's model for layered dielectrics. The single points are only of the charges that HSE06 holds. So small a cell can't show a shallow level. A layer's band edges are calculated apart, in the same functional on a k-mesh, and lined up by the potential at its inner atoms. They are the bulk material's, and lack a thin layer's confinement, though a monolayer's are those of the lone sheet. A crystal's have r²SCAN's shift from spin–orbit coupling, which nothing else has, and a glass's lie in the tails of its bands. No energy has vibrations or temperature.", "known_errors": "Against 10 measured activation energies of H₂'s reaction with dangling bonds and of the H's loss, with zero-point terms, HSE06 was 0.35 eV off on average (16% of their size). That missed our marks, but beat predicting no change between like cases. The others' mean misses were: HISS 0.36 eV (17%), r²SCAN 0.39 eV (18%). At the Si and Ge of a channel, its barriers counted from H₂ in the gas were on average 0.33 eV too low (21%), and its energies to free an H atom 0.48 eV too high (18%). Some of the measured barriers count from H₂ dissolved in the oxide, which could move that first error by 0.1 eV (6%) either way. Those are all in Si, SiGe, SiC or SiO₂, and no other material's, passivant's or step's energy was checked. r²SCAN's anharmonic X–H stretches were on average 2.6% from 12 measured ones, some of them on free surfaces. That failed our check, as it did no better between like cases than predicting no change. Against 10 measured levels of dangling bonds at Si and SiC under SiO₂, HSE06 was 0.58 eV off on average (28% of the gap). That failed our check, as it did no better between like cases than predicting no change. On Si its +1/0 levels were on average 0.31 eV too low (28%), and its 0/−1 levels 0.13 eV too high (12%). On SiC those of a C adatom over a second-layer C, which may not be the measured centre, were 2.01 eV too high (62%). On the hollow site, which was tried afterwards, its +1/0 level was 0.43 eV too low (13%), and its 0/−1 level 0.92 eV too high (28%). Against 46 measured levels of main-group defects in bulk crystals, placed in the middle of such stacks' channels, HSE06 gave a value for 43, and was 0.13 eV off on average (7% of the gap). That missed our marks, but beat predicting no change between like cases. Against 24 measured levels of transition metals placed likewise, HSE06 was 0.18 eV off on average (13% of the gap). That passed our check. Against 9 measured levels in insulators, which are less surely assigned, HSE06 gave a value for 7, and was 0.54 eV off on average (8% of the insulator's calculated gap), mostly too low. That missed our marks, but beat predicting no change between like cases. Against 36 measured valence offsets at insulators, HSE06 was 0.73 eV off on average (36% of their size), mostly too low. That missed our marks, but beat predicting no change between like cases. HSE06's isotropic hyperfine couplings were a median of 22% from 9 measured ones. That missed our marks, but beat predicting no change between like cases. This stack's HSE06 barrier for holes from Al₀.₂₅Ga₀.₇₅N into amorphous Al₂O₃, at its (0001) face, is 0.77 eV (77%) under the median of 2 laboratories' measurements. This stack's HSE06 barrier for electrons from Al₀.₂₅Ga₀.₇₅N into amorphous Al₂O₃, at its (0001) face, is 0.64 eV (30%) under one laboratory's measurement. A 4×4 k-mesh moved r²SCAN's formation energies of seven defects by up to 0.03 eV (about 1%) in a stack on Si that is 12 Å wide, and a Si vacancy's by 0.18 eV (about 5%) in one of 11 Å. The search for forms had one round unless the method says two, and it can miss a lower one, above all in a glass. After one round, a harder search put some charge over 0.1 eV lower in r²SCAN in 18 of 70 random defects, by 0.55 eV on average (19% of those formation energies) and up to 1.3. After two, a third round did so in 8 of 50 others, by 0.47 eV on average (23% of those formation energies) and up to 1.0. A state with fewer than two unpaired electrons had our DFT code's light search for lower electronic states, and its standard one lowered none of 180 such states. In 139 defects, VASP's r²SCAN levels on the same structures differed by 0.02 eV on average (0.8% of the first layer's HSE06 gap). In 73 cases drawn at random, a wider search from another seed found a passivated form over 0.1 eV lower in r²SCAN for 21, by up to 3.44 eV (74% of its binding energy). In 69 cases, VASP's r²SCAN binding energy on the same structures differed by 0.03 eV on average (0.5%).", "notes": ["In HSE06's charge +3 the passivant has left the vacancy's neighbours, and bonds only to O237. That charge's energies and levels are those of the open vacancy with the passivant beside it.", "In HSE06's charge +2 the passivant has left the vacancy's neighbours, and bonds only to O237. That charge's energies and levels are those of the open vacancy with the passivant beside it.", "In HSE06's charge +1 the passivant has left the vacancy's neighbours, and bonds only to N11. The stack's own N11 lies within 1.2 Å of the vacant site, so that charge's energies and levels aren't those of an open vacancy.", "In HSE06's charge 0 the passivant has left the vacancy's neighbours, and bonds only to N11. The stack's own N11 lies within 1.2 Å of the vacant site, so that charge's energies and levels aren't those of an open vacancy.", "The lone interstitial: In HSE06's charge +1 it brings the new bonds Al173–O243 and O263–H286. In HSE06's charge −1 it brings the new bonds Al173–O243, Al192–O263 and Al252–H286.", "Bare: In r²SCAN charge +2 lies 3.82 eV lower, by its relaxation alone, once the defect has moved to a site nearby, which isn't counted here.", "Bare: In HSE06's charge +1, 0, −1 and −2 a neighbouring N has moved into the vacant site and left its own, which makes another defect. So a level between such a charge and another joins two different defects.", "Bare: No vacancy was annealed. An ionic glass can close up around an ionised one, so charge +2 may reach lower forms, which would raise its levels. In two bulk cells of amorphous IGZO, anneals gained 0.5 to 0.9 eV, though much of that may have been the glass's own ageing.", "Bare: The defect may have further levels in its own layer's wider gap, since a charge whose orbital lies in the bands of Al₀.₂₅Ga₀.₇₅N can't be kept on it here.", "Bare: A level within about 1 eV of an edge of amorphous Al₂O₃ may be that of a carrier which the glass traps by itself, beside the defect.", "Bare: At a level outside the gap of Al₀.₂₅Ga₀.₇₅N, one of the two charges would in time give its carrier to those bands. It stays at the defect here, since this thin cell's gap is wider or its own atoms hold it.", "With the passivant: In r²SCAN charge +3 lies 2.99 eV lower, by its relaxation alone, once the defect has moved to a site nearby, which isn't counted here.", "With the passivant: In HSE06 these atoms have left their sites in the clean stack, by up to 2.8 Å: in charge +1 and 0, N11; in charge −1, H286. The energies and levels of such a charge include that rearrangement.", "With the passivant: The defect may have further levels in its own layer's wider gap, since a charge whose orbital lies in the bands of Al₀.₂₅Ga₀.₇₅N can't be kept on it here.", "With the passivant: A level within about 1 eV of an edge of amorphous Al₂O₃ may be that of a carrier which the glass traps by itself, beside the defect.", "With the passivant: In charge +3 it lies 3.4 Å into the amorphous Al₂O₃ from interface 2, the N face, (000-1), of Al₀.₂₅Ga₀.₇₅N under Al₂O₃.", "With the passivant: In charge +2 it lies 2.9 Å into the amorphous Al₂O₃ from interface 2, the N face, (000-1), of Al₀.₂₅Ga₀.₇₅N under Al₂O₃.", "With the passivant: In charge +1 it lies 2.3 Å into the amorphous Al₂O₃ from interface 2, the N face, (000-1), of Al₀.₂₅Ga₀.₇₅N under Al₂O₃.", "With the passivant: In charge 0 it lies 2.3 Å into the amorphous Al₂O₃ from interface 2, the N face, (000-1), of Al₀.₂₅Ga₀.₇₅N under Al₂O₃."], "conventions": "Edges, levels and orbitals count from each functional's own valence edge of Al₀.₂₅Ga₀.₇₅N, where that layer comes nearest to the bare defect, though a lone interstitial inside that layer counts from the edge at its own place. A built-in field makes that edge vary with depth, which moves any energy that changes the charge. A binding energy is what it takes to remove the passivant, and a reaction energy is negative where passivation gives energy off. An energy at an edge or at mid-gap has the Fermi level there in Al₀.₂₅Ga₀.₇₅N, and each defect in its lowest held charge. Atoms keep their numbers in the clean stack, added ones follow those, and z runs across the layers. Each near atom is at its periodic image nearest the defect, so a bond may cross the cell's edge. An IAO charge is an atom's charge in our DFT code's intrinsic atomic orbitals.", "band_edges_eV": {"HSE06": {"Al₀.₂₅Ga₀.₇₅N": {"valence": 0.0, "conduction": 3.71}, "amorphous Al₂O₃": {"valence": -0.94, "conduction": 4.5}}, "HISS": {"Al₀.₂₅Ga₀.₇₅N": {"valence": 0.0, "conduction": 4.6}, "amorphous Al₂O₃": {"valence": -1.17, "conduction": 5.33}}, "TASK": {"Al₀.₂₅Ga₀.₇₅N": {"valence": 0.0, "conduction": 3.67}, "amorphous Al₂O₃": {"valence": -0.75, "conduction": 5.37}}, "r²SCAN": {"Al₀.₂₅Ga₀.₇₅N": {"valence": 0.0, "conduction": 2.89}, "amorphous Al₂O₃": {"valence": -0.68, "conduction": 3.7}}, "G₀W₀ from HSE06, in the bulk crystal, on HSE06's scale, with no like correction to the defect's levels": {"known_error": "G₀W₀'s edges aren't shown to be better than the hybrids'. It has no vertex terms or vibrations, its gap of Si is 1.41 eV, or 26% over the 1.12 measured at room temperature, and a start from r²SCAN made seven crystals' gaps 6 to 15% narrower.", "Al₀.₂₅Ga₀.₇₅N": {"valence": -0.83, "conduction": 3.65}}}, "binding_energy_eV": {"against a free H atom": {"with both in charge +2": {"HSE06": 2.97, "HISS": 3.17, "r²SCAN": 2.89}, "with both in charge +1": {"HSE06": 3.96, "HISS": 4.05, "r²SCAN": 3.92}, "with both in charge 0": {"HSE06": 1.85, "HISS": 1.87, "r²SCAN": 1.93}, "with both in charge −1": {"HSE06": 2.21, "HISS": 2.14, "r²SCAN": 2.14}, "at the valence edge": {"HSE06": 4.11, "HISS": 4.65, "r²SCAN": 3.49}, "at mid-gap": {"HSE06": 3.62, "HISS": 3.7, "r²SCAN": 3.44}, "at the conduction edge": {"HSE06": 1.94, "HISS": 2.14, "r²SCAN": 1.99}}, "against interstitial H, as found at one place 4.8 Å into the amorphous Al₂O₃": {"at the valence edge, where HSE06 gives that the charge +1": {"HSE06": -0.91, "r²SCAN": -0.91}, "at mid-gap, where HSE06 gives that the charge +1": {"HSE06": 0.45, "r²SCAN": 0.49}, "at the conduction edge, where HSE06 gives that the charge −1": {"HSE06": -0.17, "r²SCAN": 0.03}}}, "reaction_energy_at_mid-gap_eV": {"exchanging atoms with H₂ molecules": {"HSE06": -1.35, "HISS": -1.44, "r²SCAN": -1.1}}, "effect on the gap of Al₀.₂₅Ga₀.₇₅N": {"bare, it has a deep level in the gap; with the passivant, it has a deep level in the gap, but in charge +3 and +1 the passivant has left the vacancy": ["HSE06", "TASK", "r²SCAN"], "bare, it has a deep level in the gap; with the passivant, it has a deep level in the gap, but in charge +3, +1 and 0 the passivant has left the vacancy": ["HISS"]}, "lowest_held_charges_as_the_Fermi_level_rises_through_that_gap": {"bare": {"HSE06": ["+2", "0"], "HISS": ["+2", "0", "−1"], "TASK": ["+2", "0", "−1"], "r²SCAN": ["+2", "0"]}, "passivated": {"HSE06": ["+3", "+1", "−1"], "HISS": ["+3", "+1", "0", "−1"], "TASK": ["+3", "+1", "−1"], "r²SCAN": ["+3", "+1"]}}, "charge_transition_levels_eV": {"bare": {"+2/+1, which are never the lowest together in HSE06": {"HSE06": 1.93, "HISS": 2.3, "TASK": 1.03, "r²SCAN": 1.2}, "+2/0": {"HSE06": 1.72, "HISS": 2.12, "TASK": 1.0, "r²SCAN": 1.08}, "+1/0, which are never the lowest together in HSE06": {"HSE06": 1.52, "HISS": 1.94, "TASK": 0.97, "r²SCAN": 0.97}, "0/−1": {"HSE06": 3.99, "HISS": 4.5, "TASK": 3.61, "r²SCAN": 3.31}, "−1/−2": {"HSE06": 4.33, "HISS": 4.86, "TASK": 4.03, "r²SCAN": 3.72}}, "passivated": {"+3/+2, which are never the lowest together in HSE06": {"HSE06": 1.14, "HISS": 1.47, "TASK": 0.62, "r²SCAN": 0.59}, "+3/+1": {"HSE06": 1.04, "HISS": 1.45, "TASK": 0.27, "r²SCAN": 0.39}, "+2/+1, which are never the lowest together in HSE06": {"HSE06": 0.94, "HISS": 1.42, "TASK": -0.08, "r²SCAN": 0.18}, "+1/0, which are never the lowest together in HSE06": {"HSE06": 3.63, "HISS": 4.13, "TASK": 3.22, "r²SCAN": 2.95}, "+1/−1": {"HSE06": 3.63, "HISS": 4.17, "TASK": 3.12, "r²SCAN": 3.03}, "0/−1, which are never the lowest together in HSE06": {"HSE06": 3.62, "HISS": 4.22, "TASK": 3.03, "r²SCAN": 3.1}}}, "agreement_of_the_functionals": {"spread_of_the_binding_energy_at_mid-gap": "0.26 eV, or 7% of HSE06's binding energy", "all_give_the_reaction_with_the_elements_one_sign": true}, "bare_at_mid-gap_in_HSE06": [{"charge": "0", "net_spin_moment_mu_B": 0, "atoms": [{"atom": "Al208", "bonds_angstrom": {"O264": 1.782, "N11": 1.79, "N14": 1.851, "O269": 1.87}, "bond_angles_degrees": [101.1, 103.3, 106.1, 109.2, 110.8, 124.3], "iao_charge": 1.18, "iao_charge_in_the_clean_stack": 1.27}, {"atom": "Al183", "bonds_angstrom": {"N11": 1.821, "O216": 1.834, "O270": 1.884, "N12": 1.985, "O184": 2.011}, "iao_charge": 1.19, "iao_charge_in_the_clean_stack": 1.26}, {"atom": "Al251", "bonds_angstrom": {"N11": 1.772, "O250": 1.783, "O198": 1.821, "O285": 1.833}, "bond_angles_degrees": [97.2, 104.5, 110.8, 110.9, 114.9, 116.8], "iao_charge": 1.25, "iao_charge_in_the_clean_stack": 1.26}, {"atom": "N11", "bonds_angstrom": {"Al251": 1.772, "Al208": 1.79, "Al183": 1.821}, "bond_angles_degrees": [111.7, 117.9, 129.0], "iao_charge": -1.15, "iao_charge_in_the_clean_stack": -0.86}, {"atom": "Ga25", "bonds_angstrom": {"N7": 1.961, "N40": 1.976, "N10": 1.987}, "bond_angles_degrees": [105.7, 107.6, 111.8], "iao_charge": 0.65, "iao_charge_in_the_clean_stack": 0.83}, {"atom": "Ga26", "bonds_angstrom": {"N41": 1.951, "N12": 1.957, "N8": 1.987}, "bond_angles_degrees": [106.1, 106.3, 106.4], "iao_charge": 0.65, "iao_charge_in_the_clean_stack": 0.83}, {"atom": "Ga29", "bonds_angstrom": {"N14": 1.96, "N44": 1.962, "N13": 1.976}, "bond_angles_degrees": [102.9, 106.4, 109.0], "iao_charge": 0.67, "iao_charge_in_the_clean_stack": 0.84}], "distances_across_the_defect_angstrom": {"Al208–Al183": 2.99, "Al183–Al251": 3.08, "Al208–Al251": 3.21}, "new_bonds_angstrom": {"N11–Al183": 1.82, "N11–Al208": 1.79}, "broken_bonds_angstrom": {"N11–Ga25": 4.31, "N11–Ga26": 3.15, "N11–Ga29": 3.06}, "largest_move_of_a_host_atom_angstrom": {"within 5 Å": 2.5, "beyond": 0.13}, "localised_orbitals": [{"eV": 0.16, "spin": "both", "filling": 1.0, "share_on_the_near_atoms": 0.7, "largest_shares": {"N11": 0.34, "N14": 0.08, "N12": 0.07, "Ga29": 0.06}}, {"eV": 0.95, "spin": "both", "filling": 1.0, "share_on_the_near_atoms": 0.59, "largest_shares": {"N11": 0.3, "Ga25": 0.12, "Ga26": 0.11, "Ga29": 0.1}}], "included_correction_for_periodic_images_eV": 0.0}], "passivated_in_HSE06": [{"charge": "+3", "net_spin_moment_mu_B": 0, "atoms": [{"atom": "H286", "bonds_angstrom": {"O237": 0.972}, "iao_charge": 0.38}, {"atom": "O185", "bonds_angstrom": {"Al204": 1.825, "Al262": 1.832, "Al236": 2.019}, "bond_angles_degrees": [96.2, 122.4, 127.0], "iao_charge": -0.87, "iao_charge_in_the_clean_stack": -0.91}, {"atom": "Al255", "bonds_angstrom": {"O177": 1.739, "O246": 1.753, "O175": 1.819, "O232": 1.843}, "bond_angles_degrees": [93.4, 95.8, 104.8, 105.2, 108.3, 139.2], "iao_charge": 1.34, "iao_charge_in_the_clean_stack": 1.32}, {"atom": "Al195", "bonds_angstrom": {"O260": 1.786, "O282": 1.787, "O205": 1.804, "O217": 1.828}, "bond_angles_degrees": [86.4, 87.3, 101.1, 120.5, 126.6, 130.3], "iao_charge": 1.36, "iao_charge_in_the_clean_stack": 1.32}, {"atom": "O237", "bonds_angstrom": {"H286": 0.972, "Al203": 1.879, "Al262": 2.028}, "bond_angles_degrees": [95.9, 102.7, 116.7], "iao_charge": -0.78, "iao_charge_in_the_clean_stack": -0.87}, {"atom": "O264", "bonds_angstrom": {"Al208": 1.662, "Al226": 1.758}, "bond_angles_degrees": [136.5], "iao_charge": -0.9, "iao_charge_in_the_clean_stack": -0.89}, {"atom": "Al196", "bonds_angstrom": {"O181": 1.761, "O152": 1.818, "O153": 1.823, "O163": 1.841}, "bond_angles_degrees": [98.5, 104.1, 107.0, 113.7, 114.0, 117.9], "iao_charge": 1.36, "iao_charge_in_the_clean_stack": 1.34}, {"atom": "O234", "bonds_angstrom": {"Al276": 1.726, "Al189": 1.795, "Al209": 1.808}, "bond_angles_degrees": [97.4, 131.1, 131.4], "iao_charge": -0.91, "iao_charge_in_the_clean_stack": -0.89}], "new_bonds_angstrom": {"O185–Al236": 2.02, "Al195–O217": 1.83, "Al204–O267": 2.28, "O219–Al251": 1.93, "O237–H286": 0.97}, "broken_bonds_angstrom": {"O185–Al255": 2.53, "Al195–O237": 2.86, "Al195–O264": 2.6, "Al196–O234": 2.86, "Al220–O282": 3.06, "O237–Al240": 2.85, "O267–Al275": 2.53}, "largest_move_of_a_host_atom_angstrom": {"within 5 Å": 0.89, "beyond": 0.58}, "localised_orbitals": [{"eV": 3.11, "spin": "both", "filling": 0.0, "share_on_the_near_atoms": 0.49, "largest_shares": {"Al208": 0.19, "Al183": 0.12, "H286": 0.05, "N14": 0.05}}], "included_correction_for_periodic_images_eV": 0.84}, {"charge": "+2", "net_spin_moment_mu_B": 1, "atoms": [{"atom": "H286", "bonds_angstrom": {"O237": 0.97}, "iao_charge": 0.38}, {"atom": "Al183", "bonds_angstrom": {"O216": 1.839, "O270": 1.876, "N12": 1.91, "O184": 1.993}, "bond_angles_degrees": [80.2, 82.0, 94.8, 99.0, 124.5, 174.4], "iao_charge": 0.98, "iao_charge_in_the_clean_stack": 1.26}, {"atom": "Al189", "bonds_angstrom": {"O164": 1.759, "O234": 1.781, "O261": 1.796, "O267": 1.892, "O246": 1.953}, "iao_charge": 1.28, "iao_charge_in_the_clean_stack": 1.25}, {"atom": "O233", "bonds_angstrom": {"Al262": 1.735, "Al203": 1.761, "Al195": 2.152}, "bond_angles_degrees": [93.0, 115.3, 145.8], "iao_charge": -0.89, "iao_charge_in_the_clean_stack": -0.87}, {"atom": "Al195", "bonds_angstrom": {"O282": 1.787, "O217": 1.822, "O260": 1.843, "O205": 1.909, "O233": 2.152}, "iao_charge": 1.34, "iao_charge_in_the_clean_stack": 1.32}, {"atom": "O237", "bonds_angstrom": {"H286": 0.97, "Al208": 1.846, "Al240": 2.039}, "bond_angles_degrees": [104.2, 120.6, 122.1], "iao_charge": -0.76, "iao_charge_in_the_clean_stack": -0.87}, {"atom": "O264", "bonds_angstrom": {"Al208": 1.698, "Al226": 1.727}, "bond_angles_degrees": [132.4], "iao_charge": -0.94, "iao_charge_in_the_clean_stack": -0.89}, {"atom": "Al196", "bonds_angstrom": {"O181": 1.766, "O152": 1.798, "O153": 1.815, "O163": 1.838}, "bond_angles_degrees": [99.8, 102.4, 105.1, 113.5, 116.8, 118.1], "iao_charge": 1.36, "iao_charge_in_the_clean_stack": 1.34}], "new_bonds_angstrom": {"Al195–O217": 1.82, "Al195–O233": 2.15, "Al208–O237": 1.85, "O219–Al251": 2.06, "Al224–O265": 2.03, "O237–H286": 0.97}, "broken_bonds_angstrom": {"Al189–O233": 3.16, "Al195–O237": 3.05, "Al195–O264": 2.92, "Al196–O234": 2.83, "Al202–O265": 2.95, "Al203–O237": 2.88, "Al209–O233": 2.83, "Al220–O282": 3.07, "O237–Al262": 3.3}, "largest_move_of_a_host_atom_angstrom": {"within 5 Å": 1.39, "beyond": 0.62}, "hirshfeld_spins": {"Al183": 0.34, "Al208": 0.09, "Al251": 0.09, "N12": 0.06}, "hyperfine_couplings_MHz": [{"atom": "Al183", "isotope": "Al-27", "isotropic": 531.7, "principal_values": [502.3, 503.9, 588.8]}, {"atom": "O237", "isotope": "O-17", "isotropic": -29.6, "principal_values": [-40.1, -24.5, -24.2]}, {"atom": "N12", "isotope": "N-14", "isotropic": 25.3, "principal_values": [22.5, 22.7, 30.8]}, {"atom": "N11", "isotope": "N-14", "isotropic": 21.4, "principal_values": [19.7, 19.9, 24.7]}], "localised_orbitals": [{"eV": 1.65, "spin": "up", "filling": 1.0, "share_on_the_near_atoms": 0.61, "largest_shares": {"Al183": 0.34, "Al208": 0.07, "N12": 0.07, "Al251": 0.07}}, {"eV": 3.67, "spin": "down", "filling": 0.0, "share_on_the_near_atoms": 0.42, "largest_shares": {"Al183": 0.18, "Al208": 0.08, "Al251": 0.07, "N11": 0.04}}], "included_correction_for_periodic_images_eV": 0.35}, {"charge": "+1", "net_spin_moment_mu_B": 0, "atoms": [{"atom": "H286", "bonds_angstrom": {"N11": 1.029}, "iao_charge": 0.32}, {"atom": "N11", "bonds_angstrom": {"H286": 1.029, "Al208": 1.866, "Al251": 1.884, "Al183": 1.911}, "bond_angles_degrees": [91.7, 96.0, 100.1, 112.7, 116.8, 127.3], "iao_charge": -1.0, "iao_charge_in_the_clean_stack": -0.86}, {"atom": "Ga25", "bonds_angstrom": {"N7": 1.947, "N40": 1.958, "N10": 1.972}, "bond_angles_degrees": [106.8, 109.5, 113.1], "iao_charge": 0.68, "iao_charge_in_the_clean_stack": 0.83}, {"atom": "Ga26", "bonds_angstrom": {"N41": 1.93, "N12": 1.964, "N8": 1.979}, "bond_angles_degrees": [106.0, 107.2, 107.9], "iao_charge": 0.62, "iao_charge_in_the_clean_stack": 0.83}, {"atom": "Ga29", "bonds_angstrom": {"N44": 1.934, "N14": 1.961, "N13": 1.969}, "bond_angles_degrees": [104.4, 106.3, 110.9], "iao_charge": 0.64, "iao_charge_in_the_clean_stack": 0.84}], "new_bonds_angstrom": {"N11–Al183": 1.91, "N11–Al208": 1.87, "N11–H286": 1.03}, "broken_bonds_angstrom": {"N11–Ga25": 4.63, "N11–Ga26": 3.46, "N11–Ga29": 3.38}, "largest_move_of_a_host_atom_angstrom": {"within 5 Å": 2.81, "beyond": 0.09}, "included_correction_for_periodic_images_eV": 0.11, "near_atoms_angstrom": {"H286": [0.0, -0.02, 0.0], "N11": [-0.08, -0.22, 1.01], "O184": [-1.65, 1.04, -0.66], "Al251": [-0.53, -2.02, 0.67], "Al183": [-1.52, 0.99, 1.34], "O237": [1.58, 0.04, -1.62], "Al208": [1.57, 0.44, 1.6], "O250": [-0.64, -1.91, -1.1], "Al203": [1.01, -1.79, -2.03], "Al236": [-1.03, 2.63, -0.7], "O216": [-0.91, 2.67, 1.07], "O264": [2.76, -0.72, 1.01], "O269": [1.92, 2.19, 1.21], "O266": [0.57, 3.0, -1.18], "Al195": [3.17, -0.44, -0.78], "O198": [-2.25, -2.33, 1.05], "O260": [2.49, -2.18, -0.95], "N12": [-1.52, 1.1, 3.27], "N14": [1.58, 0.37, 3.42], "Ga29": [1.07, -1.45, 3.94], "Ga26": [-1.88, -0.72, 3.92], "N13": [2.44, -2.65, 3.18], "N8": [-3.7, -1.17, 3.29], "Ga25": [-1.12, -3.74, 3.83], "N10": [0.25, -5.02, 3.23], "N7": [-2.86, -4.26, 3.12], "N44": [1.15, -1.44, 5.87], "N41": [-1.93, -0.66, 5.85], "N40": [-1.06, -3.73, 5.79]}}, {"charge": "0", "net_spin_moment_mu_B": 1, "atoms": [{"atom": "H286", "bonds_angstrom": {"N11": 1.028}, "iao_charge": 0.32}, {"atom": "N11", "bonds_angstrom": {"H286": 1.028, "Al208": 1.873, "Al251": 1.889, "Al183": 1.911}, "bond_angles_degrees": [92.3, 96.5, 100.6, 112.5, 116.3, 127.5], "iao_charge": -0.99, "iao_charge_in_the_clean_stack": -0.86}, {"atom": "Ga25", "bonds_angstrom": {"N7": 1.988, "N40": 2.02, "N10": 2.034}, "bond_angles_degrees": [101.1, 107.3, 114.1], "iao_charge": 0.53, "iao_charge_in_the_clean_stack": 0.83}, {"atom": "Ga26", "bonds_angstrom": {"N41": 1.965, "N12": 2.041, "N8": 2.067, "Ga29": 2.803}, "bond_angles_degrees": [94.1, 95.3, 99.6, 102.4, 103.4, 154.4], "iao_charge": 0.53, "iao_charge_in_the_clean_stack": 0.83}, {"atom": "Ga29", "bonds_angstrom": {"N44": 1.965, "N14": 1.975, "N13": 2.019, "Ga26": 2.803}, "bond_angles_degrees": [95.7, 98.1, 105.0, 105.8, 106.2, 142.2], "iao_charge": 0.54, "iao_charge_in_the_clean_stack": 0.84}], "new_bonds_angstrom": {"N11–Al183": 1.91, "N11–Al208": 1.87, "N11–H286": 1.03, "Ga26–Ga29": 2.8}, "broken_bonds_angstrom": {"N11–Ga25": 4.58, "N11–Ga26": 3.39, "N11–Ga29": 3.33}, "largest_move_of_a_host_atom_angstrom": {"within 5 Å": 2.82, "beyond": 0.13}, "hirshfeld_spins": {"Ga25": 0.24, "Ga29": 0.2, "Ga26": 0.09, "N7": 0.07}, "hyperfine_couplings_MHz": [{"atom": "Ga25", "isotope": "Ga-69", "isotropic": 2017.8, "principal_values": [1961.3, 1968.2, 2123.8]}, {"atom": "Ga29", "isotope": "Ga-69", "isotropic": 1676.1, "principal_values": [1627.6, 1633.7, 1767.0]}, {"atom": "Ga26", "isotope": "Ga-69", "isotropic": -259.6, "principal_values": [-289.3, -272.7, -216.9]}, {"atom": "N14", "isotope": "N-14", "isotropic": 36.3, "principal_values": [34.0, 34.1, 40.7]}], "localised_orbitals": [{"eV": 0.24, "spin": "up", "filling": 1.0, "share_on_the_near_atoms": 0.39, "largest_shares": {"Ga26": 0.16, "Ga29": 0.12, "Ga25": 0.11, "N41": 0.06}}, {"eV": 0.57, "spin": "down", "filling": 1.0, "share_on_the_near_atoms": 0.46, "largest_shares": {"Ga26": 0.2, "Ga29": 0.14, "Ga25": 0.11, "N41": 0.06}}, {"eV": 3.2, "spin": "up", "filling": 1.0, "share_on_the_near_atoms": 0.41, "largest_shares": {"Ga25": 0.23, "Ga29": 0.19, "Ga26": 0.1, "N7": 0.07}}], "included_correction_for_periodic_images_eV": 0.0}, {"charge": "−1", "net_spin_moment_mu_B": 0, "atoms": [{"atom": "H286", "bonds_angstrom": {"Al183": 1.613, "Al251": 1.729, "Al280": 1.856}, "bond_angles_degrees": [113.7, 115.4, 126.6], "iao_charge": -0.29}], "new_bonds_angstrom": {"Al183–H286": 1.61, "Al251–H286": 1.73, "Al280–H286": 1.86}, "largest_move_of_a_host_atom_angstrom": {"within 5 Å": 0.27, "beyond": 0.06}, "localised_orbitals": [{"eV": 2.08, "spin": "both", "filling": 1.0, "share_on_the_near_atoms": 0.76, "largest_shares": {"Al208": 0.33, "Al183": 0.1, "Al251": 0.09, "H286": 0.08}}], "included_correction_for_periodic_images_eV": 0.12}], "hydrogen's_vibrations_in_r²SCAN": {"charge": "+1", "stretches_with_only_that_bond's_atoms_moving_per_cm": [{"bond": "N11–H286", "length_angstrom": 1.031, "with_H": {"harmonic": 3287, "anharmonic_fundamental": 3125}, "with_D": {"harmonic": 2402, "anharmonic_fundamental": 2315}}], "harmonic_modes_of_its_H_with_all_other_atoms_held_per_cm": [957, 1144, 3192], "their_zero_point_energy_eV": {"H": 0.328, "D": 0.232}}, "higher_forms_with_the_passivant": {"charge +3": {"r²SCAN": [{"eV_higher": 0.49, "net_spin_moment_mu_B": 0, "new_bonds_angstrom": {"O185–Al236": 1.77, "Al195–O217": 2.17, "Al204–O267": 2.21, "Al208–O282": 2.18, "O216–H286": 0.98, "O219–Al251": 1.95}, "broken_bonds_angstrom": {"O185–Al255": 2.56, "Al196–O234": 2.73, "O216–Al236": 2.87, "Al220–O282": 2.7, "O237–Al240": 2.49, "O267–Al275": 2.48}}]}, "charge +1": {"HSE06": [{"eV_higher": 0.19, "net_spin_moment_mu_B": 0, "new_bonds_angstrom": {"Al183–H286": 1.8, "Al208–H286": 1.68, "O219–Al251": 1.95}}], "r²SCAN": [{"eV_higher": 0.17, "net_spin_moment_mu_B": 0, "new_bonds_angstrom": {"Al183–H286": 1.79, "Al208–H286": 1.68, "O219–Al251": 1.95}}, {"eV_higher": 0.34, "net_spin_moment_mu_B": 0, "new_bonds_angstrom": {"N11–Al183": 1.9, "N11–Al208": 1.89, "N11–H286": 1.03}, "broken_bonds_angstrom": {"N11–Ga25": 4.32, "N11–Ga26": 3.21, "N11–Ga29": 3.16}}, {"eV_higher": 0.8, "net_spin_moment_mu_B": 0, "new_bonds_angstrom": {"N12–H286": 1.03, "Al183–Al208": 2.63, "Al183–O237": 1.77, "Al183–O250": 1.81, "O219–Al251": 1.94, "Al241–O270": 2.11}, "broken_bonds_angstrom": {"N12–Al183": 4.27, "Al183–O216": 3.47, "Al183–O270": 3.77, "Al195–O237": 2.8, "Al203–O250": 2.67, "Al220–O282": 2.77, "O237–Al240": 2.8}}, {"eV_higher": 1.39, "net_spin_moment_mu_B": 0, "new_bonds_angstrom": {"Al195–O217": 1.83, "Al208–O237": 1.99, "Al224–O265": 1.98, "O237–H286": 0.98, "Al240–O269": 2.29}, "broken_bonds_angstrom": {"Al189–O233": 2.66, "Al195–O237": 2.98, "Al195–O264": 2.77, "Al196–O234": 2.88, "Al202–O265": 2.95, "Al203–O237": 2.69, "Al220–O282": 2.99, "O237–Al262": 3.05}}, {"eV_higher": 1.68, "net_spin_moment_mu_B": 0, "new_bonds_angstrom": {"N11–Al183": 1.84, "N11–Al208": 1.78, "Al195–O217": 1.85, "O264–H286": 0.97}, "broken_bonds_angstrom": {"N11–Ga25": 4.37, "N11–Ga26": 3.24, "N11–Ga29": 3.08, "Al195–O264": 2.93, "Al220–O282": 2.69}}]}, "charge 0": {"HSE06": [{"eV_higher": 0.28, "net_spin_moment_mu_B": 1, "new_bonds_angstrom": {"N11–Al183": 1.9, "N11–Al208": 1.9, "N11–H286": 1.04, "Ga25–Ga26": 2.85}, "broken_bonds_angstrom": {"N11–Ga25": 4.28, "N11–Ga26": 3.16, "N11–Ga29": 3.12}}, {"eV_higher": 0.43, "net_spin_moment_mu_B": 1, "new_bonds_angstrom": {"Al183–H286": 1.9, "Al208–H286": 1.64}}], "r²SCAN": [{"eV_higher": 0.28, "net_spin_moment_mu_B": 1, "new_bonds_angstrom": {"N11–Al183": 1.9, "N11–Al208": 1.9, "N11–H286": 1.04, "Ga25–Ga26": 2.84}, "broken_bonds_angstrom": {"N11–Ga25": 4.27, "N11–Ga26": 3.16, "N11–Ga29": 3.11}}, {"eV_higher": 0.41, "net_spin_moment_mu_B": 1, "new_bonds_angstrom": {"Al183–H286": 1.9, "Al208–H286": 1.64}}, {"eV_higher": 0.57, "net_spin_moment_mu_B": 1, "new_bonds_angstrom": {"Al183–H286": 1.68, "Al251–H286": 1.68}}]}, "charge −1": {"HSE06": [{"eV_higher": 0.33, "net_spin_moment_mu_B": 0, "new_bonds_angstrom": {"N11–Al183": 1.91, "N11–Al208": 1.88, "N11–H286": 1.03, "Ga25–Ga26": 2.64, "Ga26–Ga29": 2.6}, "broken_bonds_angstrom": {"N11–Ga25": 4.54, "N11–Ga26": 3.34, "N11–Ga29": 3.31}}], "r²SCAN": [{"eV_higher": 0.24, "net_spin_moment_mu_B": 0, "new_bonds_angstrom": {"N11–Al183": 1.91, "N11–Al208": 1.88, "N11–H286": 1.03, "Ga25–Ga26": 2.63, "Ga26–Ga29": 2.6}, "broken_bonds_angstrom": {"N11–Ga25": 4.54, "N11–Ga26": 3.35, "N11–Ga29": 3.31}}, {"eV_higher": 0.52, "net_spin_moment_mu_B": 0, "new_bonds_angstrom": {"N11–Al183": 1.9, "N11–Al208": 1.9, "N11–H286": 1.06, "Ga25–Ga26": 2.63, "Ga26–Ga29": 2.67}, "broken_bonds_angstrom": {"N11–Ga25": 4.24, "N11–Ga26": 3.11, "N11–Ga29": 3.08}}]}}, "run_times": ["r²SCAN relaxation in our DFT code, 52 runs (284 to 286 atoms): 55 to 1,652 s each on 16 vCPUs (AMD EPYC, Intel Xeon, Intel Xeon 6975P-C).", "search of the defect's forms with the learned potential PET-MAD, 6 runs (284 to 286 atoms): 192 to 624 s each on 16 vCPUs (AMD EPYC, Intel Xeon).", "r²SCAN single point with a search for lower states in our DFT code, 9 runs (284 to 286 atoms): 111 to 322 s each on 16 vCPUs (AMD EPYC).", "r²SCAN rough single points on the proposed forms in our DFT code, 13 runs (284 to 286 atoms): 72 to 240 s each on 16 vCPUs (AMD EPYC, AMD EPYC 9755, Intel Xeon, Intel Xeon 6975P-C).", "relaxations with a learned potential, and not DFT, 23 runs (284 to 286 atoms): 9 to 23 s each on one shared H100.", "HSE06 relaxation in our DFT code, 4 runs (285 to 286 atoms): 322 to 441 s each on 16 vCPUs (AMD EPYC, Intel Xeon).", "HSE06 single point with a search for lower states in our DFT code, 6 runs (284 to 285 atoms): 35 to 64 s each on one H200.", "HSE06 relaxation in our DFT code, 11 runs (284 to 285 atoms): 15 to 31 s each on one H100.", "HSE06 relaxation in our DFT code, 5 runs (284 atoms): 16 to 31 s each on one H200.", "r²SCAN relaxation in our DFT code, 44 runs (285 to 286 atoms): 11 to 33 s each on one H100.", "r²SCAN single point with a search for lower states in our DFT code, 10 runs (285 to 286 atoms): 12 to 18 s each on one H100.", "HSE06 single point with a search for lower states in our DFT code, 6 runs (285 atoms): 36 to 50 s each on one H100.", "HISS single point with a search for lower states in our DFT code, 6 runs (284 to 285 atoms): 54 to 75 s each on one H200.", "TASK single point with a search for lower states in our DFT code, 6 runs (284 to 285 atoms): 141 to 430 s each on 16 vCPUs (AMD EPYC).", "HISS single point with a search for lower states in our DFT code, 5 runs (285 atoms): 50 to 67 s each on one H100.", "TASK single point with a search for lower states in our DFT code, 5 runs (285 atoms): 13 to 23 s each on one H100.", "r²SCAN displacements of hydrogen in our DFT code (285 atoms): 1,324 s on 16 vCPUs (Intel Xeon Platinum 8124M).", "HSE06 relaxation in our DFT code (286 atoms): 779 s on 32 vCPUs (Intel Xeon).", "HSE06 single point with a search for lower states in our DFT code, 3 runs (286 atoms): 722 to 866 s each on 32 vCPUs (AMD EPYC, Intel Xeon)."]}